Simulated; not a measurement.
{"formula": "C24H24MnN2O8", "space_group": "P-1", "property": "electric field gradients and quadrupole couplings", "method": {"name": "r²SCAN+rVV10", "program": "dft", "known_error": "In our tests on 74 crystals, none a known magnet or with a U, 83 quadrupole couplings lay typically 10% from the measured ones, but small ones can be far off, and in four salts with nearly degenerate d orbitals Fe's Mössbauer splittings were mostly 1.6 to 3 times too large."}, "notes": ["The gradients are for atoms at rest. Vzz is the tensor's principal value of largest size. A coupling is the size of eQVzz/h, for the isotope's tabulated quadrupole moment Q (Stone, IAEA, INDC(NDS)-0833, 2021). A site's number counts its element's sites in the structure's order.", "The gradients are those of the magnetic state, whose order, uneven filling of the orbitals or slight distortion can give a site a gradient or an asymmetry that the structure's symmetry forbids. Where it makes a site's atoms differ, the largest is given. An NQR line leaves out the hyperfine field of that order, which would split it.", "Our tests had no ²H, and no ¹⁴N in a molecule. Where water or a CH₃, NH₃ or NH₄ group turns, a measured coupling is an average, and can be far smaller.", "The remaining notes are on the crystal's structure and ground state.", "Without a U, the gap in r²SCAN+rVV10 of a compound with moments on an open d shell can be several times too narrow.", "r²SCAN+rVV10 can choose the wrong magnetic order, or give one to a crystal that really has none."], "caution": "Some of these results are doubtful; see the notes after them.", "values": {"sites": {"N": {"Vzz_1e21_V_per_m2": -7.61, "asymmetry": 0.2, "isotope": "14N", "quadrupole_coupling_size_MHz": 3.76, "highest_NQR_line_MHz": 3.01}, "H1": {"Vzz_1e21_V_per_m2": 2.87, "asymmetry": 0.03, "isotope": "2H", "quadrupole_coupling_size_MHz": 0.198, "highest_NQR_line_MHz": 0.15}, "H2": {"Vzz_1e21_V_per_m2": 2.93, "asymmetry": 0.07, "isotope": "2H", "quadrupole_coupling_size_MHz": 0.203, "highest_NQR_line_MHz": 0.155}, "H3": {"Vzz_1e21_V_per_m2": 2.74, "asymmetry": 0.08, "isotope": "2H", "quadrupole_coupling_size_MHz": 0.19, "highest_NQR_line_MHz": 0.146}, "H4": {"Vzz_1e21_V_per_m2": 3.35, "asymmetry": 0.12, "isotope": "2H", "quadrupole_coupling_size_MHz": 0.231, "highest_NQR_line_MHz": 0.18}, "H5": {"Vzz_1e21_V_per_m2": 3.33, "asymmetry": 0.13, "isotope": "2H", "quadrupole_coupling_size_MHz": 0.23, "highest_NQR_line_MHz": 0.18}, "H6": {"Vzz_1e21_V_per_m2": 2.9, "asymmetry": 0.07, "isotope": "2H", "quadrupole_coupling_size_MHz": 0.201, "highest_NQR_line_MHz": 0.154}, "H7": {"Vzz_1e21_V_per_m2": 2.91, "asymmetry": 0.07, "isotope": "2H", "quadrupole_coupling_size_MHz": 0.201, "highest_NQR_line_MHz": 0.154}, "H8": {"Vzz_1e21_V_per_m2": 2.76, "asymmetry": 0.13, "isotope": "2H", "quadrupole_coupling_size_MHz": 0.191, "highest_NQR_line_MHz": 0.149}, "H9": {"Vzz_1e21_V_per_m2": 2.9, "asymmetry": 0.06, "isotope": "2H", "quadrupole_coupling_size_MHz": 0.201, "highest_NQR_line_MHz": 0.154}, "H10": {"Vzz_1e21_V_per_m2": 2.84, "asymmetry": 0.04, "isotope": "2H", "quadrupole_coupling_size_MHz": 0.196, "highest_NQR_line_MHz": 0.149}, "H11": {"Vzz_1e21_V_per_m2": 3.56, "asymmetry": 0.13, "isotope": "2H", "quadrupole_coupling_size_MHz": 0.246, "highest_NQR_line_MHz": 0.193}, "H12": {"Vzz_1e21_V_per_m2": 2.69, "asymmetry": 0.08, "isotope": "2H", "quadrupole_coupling_size_MHz": 0.186, "highest_NQR_line_MHz": 0.143}, "Mn": {"Vzz_1e21_V_per_m2": 2.22, "asymmetry": 0.85, "Vzz_axis": "at 58° to its shortest bond (to O)", "isotope": "55Mn", "quadrupole_coupling_size_MHz": 17.7, "highest_NQR_line_MHz": 4.81}, "C1": {"Vzz_1e21_V_per_m2": 3.09, "asymmetry": 0.7}, "C2": {"Vzz_1e21_V_per_m2": 2.52, "asymmetry": 0.18}, "C3": {"Vzz_1e21_V_per_m2": 3.26, "asymmetry": 0.06}, "C4": {"Vzz_1e21_V_per_m2": 3.68, "asymmetry": 0.26}, "C5": {"Vzz_1e21_V_per_m2": 2.77, "asymmetry": 0.17}, "C6": {"Vzz_1e21_V_per_m2": 2.8, "asymmetry": 0.29}, "C7": {"Vzz_1e21_V_per_m2": 2.73, "asymmetry": 0.2}, "C8": {"Vzz_1e21_V_per_m2": 3.43, "asymmetry": 0.3}, "C9": {"Vzz_1e21_V_per_m2": 3.39, "asymmetry": 0.75}, "C10": {"Vzz_1e21_V_per_m2": 3.34, "asymmetry": 0.02}, "C11": {"Vzz_1e21_V_per_m2": 2.64, "asymmetry": 0.13}, "C12": {"Vzz_1e21_V_per_m2": 2.65, "asymmetry": 0.43}, "O1": {"Vzz_1e21_V_per_m2": -13.1, "asymmetry": 0.54, "isotope": "17O", "quadrupole_coupling_size_MHz": 8.13, "highest_NQR_line_MHz": 2.32}, "O2": {"Vzz_1e21_V_per_m2": -12.4, "asymmetry": 0.75, "isotope": "17O", "quadrupole_coupling_size_MHz": 7.65, "highest_NQR_line_MHz": 2.11}, "O3": {"Vzz_1e21_V_per_m2": -13.8, "asymmetry": 0.7, "isotope": "17O", "quadrupole_coupling_size_MHz": 8.54, "highest_NQR_line_MHz": 2.38}, "O4": {"Vzz_1e21_V_per_m2": -12.7, "asymmetry": 0.59, "isotope": "17O", "quadrupole_coupling_size_MHz": 7.88, "highest_NQR_line_MHz": 2.23}}}, "structure": {"cell": {"a": 6.18, "b": 6.853, "c": 13.381, "alpha": 96.53, "beta": 96.31, "gamma": 112.64}, "sites": [["N", "2i", 0.1834, 0.1226, 0.1615], ["H", "2i", -0.0058, 0.6196, 0.3607], ["H", "2i", 0.013, 0.1097, 0.3899], ["H", "2i", 0.1427, 0.9567, 0.7922], ["H", "2i", 0.1096, 0.6686, 0.9222], ["H", "2i", 0.1621, 0.347, 0.9066], ["H", "2i", 0.157, 0.6849, 0.5437], ["H", "2i", 0.1516, 0.194, 0.5331], ["H", "2i", 0.2582, 0.7584, 0.0334], ["H", "2i", 0.2861, 0.7091, 0.69], ["H", "2i", 0.318, 0.2558, 0.7143], ["H", "2i", 0.3871, 0.2925, 0.916], ["H", "2i", 0.4741, 0.7904, 0.8683], ["Mn", "1a", 0, 0, 0], ["C", "2i", 0.0469, 0.0983, 0.2342], ["C", "2i", 0.1371, 0.1373, 0.3369], ["C", "2i", 0.1817, 0.6614, 0.3856], ["C", "2i", 0.2246, 0.6457, 0.2007], ["C", "2i", 0.2751, 0.699, 0.4883], ["C", "2i", 0.3269, 0.6799, 0.3115], ["C", "2i", 0.3391, 0.2311, 0.5544], ["C", "2i", 0.3818, 0.2064, 0.3699], ["C", "2i", 0.4183, 0.1916, 0.1916], ["C", "2i", 0.4317, 0.2661, 0.6571], ["C", "2i", 0.4776, 0.7652, 0.7068], ["C", "2i", 0.4825, 0.2461, 0.4791], ["O", "2i", -0.0007, 0.4429, 0.8238], ["O", "2i", 0.1968, 0.802, 0.9714], ["O", "2i", 0.2483, 0.2809, 0.9475], ["O", "2i", 0.3686, 0.7115, 0.1401]], "relaxed_in": "r²SCAN+rVV10", "starting_structure": "a measured one from the Crystallography Open Database"}, "ground_state": {"method": "r²SCAN+rVV10", "program": "dft", "energy_above_hull_meV_per_atom": 146, "magnetic_order": "ferromagnetic", "kind_of_order_is_decided_in_this_method": false}, "notes_on_the_results": {"notes": ["By Löwdin's projections, Mn's d orbitals hold 5.21 electrons, and dxy + dx²−y² − (dxz + dyz)/2 − dz² is +0.01, with z along the axis of Vzz. These counts move charge from anions to cations, so they compare only between sites with like neighbours, and to about 0.03 electron. A positive imbalance makes Vzz more positive, but uneven p orbitals, which aren't counted, often outweigh it.", "Where the asymmetry is near 1, Vzz's sign and axis say little.", "The remaining notes are on the crystal's structure and ground state.", "Its volume ends 6% smaller than in the measured structure from which it began. The calculation leaves out thermal and zero-point expansion.", "The magnetic order is undecided, since the lowest states are too close to rank with confidence."]}, "run_times": {"this_property": ["r²SCAN+rVV10 single point with electric field gradients (59 atoms, 96 k-points, spin-polarised): 91 s on 16 vCPUs (AMD EPYC).", "r²SCAN+rVV10 single point (59 atoms, 96 k-points, spin-polarised): 1.8 min on 16 vCPUs (AMD EPYC).", "Together these used 53 vCPU-minutes."]}}